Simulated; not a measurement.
{"formula": "ScIrCuSn", "space_group": "F-43m", "property": "plasma frequency and Fermi velocity", "method": {"name": "r²SCAN", "program": "The DFT code and BoltzTraP2 26.3.1", "known_error": "In our tests on 28 metals, its plasma frequencies missed the measured ones by 13% in the median and were mostly too high, most of all in the magnets Fe and FeSn, at 1.7 and 2.6 times the measured."}, "notes": ["BoltzTraP2 interpolated the bands from 120 irreducible k-points. The sums over the Fermi surface are at 300 K, without spin–orbit coupling. The plasma frequency is Drude's, unscreened. All electrons are taken to have one mean free path λ, which isn't calculated. Correlations that make electrons heavier are left out."], "values": {"plasma_frequency_eV": 4.96, "rms_fermi_velocity_1e5_m_per_s": 5.72, "resistivity_times_mean_free_path_1e-16_ohm_m2": 11.8}, "structure": {"cell": {"a": 6.418}, "sites": [["Sc", "4a", 0, 0, 0], ["Ir", "4c", 0.25, 0.25, 0.25], ["Cu", "4d", 0.75, 0.75, 0.75], ["Sn", "4b", 0.5, 0.5, 0.5]], "relaxed_in": "r²SCAN", "starting_structure": "a calculated one from the Open Quantum Materials Database"}, "ground_state": {"method": "r²SCAN", "program": "dft", "energy_above_hull_meV_per_atom": 110, "magnetic_order": "none"}, "notes_on_the_results": {"notes": ["On their own k-mesh, these sums have 0.48 states per eV and atom at the Fermi level."]}, "run_times": {"this_property": ["r²SCAN single point with band energies, 3 runs (4 atoms, 9×9×9 k-mesh): from 8 s (bands at 47 k-points) to 24 s (bands at 320 k-points) on 4 vCPUs (AMD EPYC), summing to 42 s.", "BoltzTraP2, band interpolation and Boltzmann transport, 2 runs (4 atoms, 3 bands): 6 s (47 irreducible k-points) and 6 s (120 irreducible k-points) on 4 vCPUs (AMD EPYC).", "Together these used 3.6 vCPU-minutes."]}}